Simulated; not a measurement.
{"formula": "FeTe2O5Br", "space_group": "P2_1/c", "property": "sound speeds, the Debye temperature, and rough estimates of the thermal conductivity", "method": {"name": "Christoffel's equation for sound, starting from the crystal as relaxed in r²SCAN+rVV10", "program": "dft", "run_in": "r²SCAN+rVV10", "by_quantity": ["Debye temperature, longitudinal speed of sound, transverse speed of sound: r²SCAN+rVV10, from the elastic constants"], "in_general": "The elastic constants, from strained cells in the ground state's own method, give the speeds and the Debye temperature. Cahill's model gives the conductivity of a glass, and Slack's formula a rough one for the crystal, with no scattering calculated and the anharmonicity guessed from Poisson's ratio. In our test on 51 measured crystals, with r²SCAN's elastic constants, Slack's was typically off by a factor of 2.6, either way. The ground state's own program gives the stresses. Our own scripts fit the elastic constants to them, and apply the published formulas."}, "caution": "Some of these results are doubtful; see the notes after them.", "structure": {"cell": {"a": 13.375, "b": 6.589, "c": 14.234, "beta": 108.22}, "sites": [["Fe", "4e", 0.0633, 0.2066, 0.1447], ["Fe", "4e", 0.1173, 0.0026, 0.4743], ["Te", "4e", 0.1092, 0.6904, 0.2144], ["Te", "4e", 0.1964, 0.518, 0.5206], ["Te", "4e", 0.2826, 0.2132, 0.3601], ["Te", "4e", 0.3617, 0.0339, 0.6402], ["Br", "4e", 0.3837, 0.6405, 0.7774], ["Br", "4e", 0.4327, 0.7205, 0.0408], ["O", "4e", 0.0136, 0.2453, 0.2549], ["O", "4e", 0.037, 0.5125, 0.1044], ["O", "4e", 0.0886, 0.703, 0.4476], ["O", "4e", 0.0977, 0.5761, 0.6353], ["O", "4e", 0.1107, 0.2149, 0.0182], ["O", "4e", 0.1883, 0.0169, 0.3779], ["O", "4e", 0.2122, 0.2276, 0.7248], ["O", "4e", 0.2101, 0.0511, 0.892], ["O", "4e", 0.2276, 0.5894, 0.0919], ["O", "4e", 0.3343, 0.2376, 0.5456]], "relaxed_in": "r²SCAN+rVV10", "starting_structure": "a measured one from the Crystallography Open Database"}, "values": {"longitudinal_sound_speed_of_a_polycrystal_in_km/s": 3.52, "shear_sound_speed_of_a_polycrystal_in_km/s": 1.9, "Debye_mean_of_the_sound_speeds_in_km/s": 2.03, "highest_sound_speed_in_any_direction_in_km/s": 4.69, "lowest_sound_speed_in_any_direction_in_km/s": 1.18, "acoustic_impedance_of_a_polycrystal_in_MRayl": 18.5, "Debye_temperature_from_the_elastic_constants_in_K": 237, "least_lattice_thermal_conductivity_at_300_K_by_Cahill's_model_in_W/(m_K)": 0.6, "lattice_thermal_conductivity_at_300_K_by_Slack's_formula_in_W/(m_K)": 0.3}, "notes_on_the_results": {"notes": ["Sound, from the elastic constants by the DFT code's r²SCAN+rVV10: in a polycrystal 3.52 km/s lengthwise and 1.90 in shear, from a bulk modulus of 40.0 GPa, a shear modulus of 18.9 GPa and a density of 5.25 g/cm³. Its acoustic impedance is 18.5 MRayl.", "The three waves' speeds in km/s are 3.52, 1.54 and 1.47 along a; 4.69, 2.48 and 1.44 along b; 3.55, 2.48 and 1.19 along c. Over all directions they range from 1.18 to 4.69.", "Debye temperature: 237 K, from a mean speed of 2.03 km/s, which is over the single crystal's directions and weights the slowest waves most.", "Cahill's model gives 0.60 W/(m K) at 300 K for the conductivity that its lattice would have as a glass, which is roughly the least that it could have.", "Slack's formula gives 0.35 W/(m K) at 300 K, for 72 atoms in the primitive cell and a Grüneisen parameter of 1.75, which is only guessed from Poisson's ratio, 0.30. No scattering of phonons was calculated. That is under the value for a glass, so one of the two estimates has failed here."]}, "run_times": {"this_calculation": ["r²SCAN+rVV10 relaxation in a fixed cell for the elastic constants, 9 runs (144 atoms, 12 k-points, spin-polarised): from 2.9 min (1 step) to 22 min (8 steps) on 16 vCPUs, summing to 2.4 h."]}}